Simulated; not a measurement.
{"formula": "AgCoSe2", "space_group": "P2_1/m", "property": "band gap", "method": {"name": "HSE06, without phonons or spin–orbit coupling, but for the values that name the coupling", "program": "dft", "known_error": "In our tests on eight compounds of Cr, Fe, Co or Ni without moments, HSE06's gap was always wider than the measured one, by 0.5 to 2.3 eV, about as much as it lay above plain r²SCAN's."}, "notes": ["If this gap lies between the filled and the empty d levels of Co, HSE06 may overstate it, since in pyrite it sets such levels over 1 eV farther apart than GW does (Zhang and Jiang, 2021, Front. Chem. 9, 747972).", "HSE06's band edges were sought on its k-mesh, at points where the ground state's bands lie at or near their edges, and where its own levels pointed to a narrower gap. So a place that symmetry doesn't fix is usually taken from those bands, and is only rough.", "The change that spin–orbit coupling makes to the gap is from HSE06 made self-consistent with it.", "Coordinates of k are in the reciprocal axes of the conventional cell.", "The remaining notes are on the crystal's structure and ground state.", "r²SCAN puts Cu's and Ag's filled d levels too high, so such a compound's gap is typically 0.6 to 1.1 eV too narrow, and can close."], "structure": {"cell": {"a": 6.129, "b": 3.531, "c": 7.7, "beta": 105.29}, "sites": [["Ag", "2e", 0.2092, 0.25, 0.0014], ["Co", "2e", 0.7505, 0.25, 0.4968], ["Se", "2e", 0.1343, 0.25, 0.6649], ["Se", "2e", 0.3594, 0.25, 0.3377]], "relaxed_in": "r²SCAN", "starting_structure": "a calculated one from the Alexandria database"}, "values": {"band_gap_eV": 0.53, "gap_type": "indirect", "valence_top_at": "zone-boundary point k = (0, 0, 0.5)", "conduction_bottom_at": "near k = (0.31, 0.32, −0.4)", "least_direct_gap_eV": 1.25, "least_direct_gap_at": "near k = (0.32, 0, −0.1)", "band_gap_with_spin_orbit_eV": 0.36, "least_direct_gap_with_spin_orbit_eV": 1.22}, "ground_state": {"method": "r²SCAN", "program": "dft", "energy_above_hull_meV_per_atom": 14, "band_gap_eV": 0.0, "magnetic_order": "none"}, "notes_on_the_results": {"notes": ["The structure was relaxed as a metal's, since r²SCAN leaves it no gap."]}, "run_times": {"this_property": ["HSE06 single point with band energies, 2 runs (8 atoms): 16 s (96 k-points, bands at 7 k-points) and 33 s (80 k-points, bands at 5 k-points) on 16 vCPUs.", "HSE06 single point, 2 runs (8 atoms): 24 s (96 k-points) and 24 s (80 k-points) on 16 vCPUs (Intel Xeon).", "r²SCAN+SOC single point with band energies (8 atoms, 72 k-points, with a search for the band edges over many further k-points): 14 s on 16 vCPUs (Intel Xeon).", "HSE06+SOC single point with band energies (8 atoms, 80 k-points, bands at 2 k-points): 3.0 min on 32 vCPUs (Intel Xeon).", "Together these used 2.1 vCPU-hours."]}}